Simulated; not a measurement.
{"formula": "Ba2TiSe4", "space_group": "P2_1/m", "property": "infrared spectrum", "method": {"name": "r²SCAN+rVV10, from the harmonic vibrations at Γ and the Born charges, with the response to a field in r²SCAN", "program": "dft", "known_error": "In our tests of r²SCAN on 200 measured infrared and Raman lines of 41 crystals, half of the frequencies were within 1.6% and nine in ten within 7%, soft ones worst, but no intensity was compared with a measurement."}, "notes": ["By symmetry, the optical modes are 13Ag + 8Bg, seen in Raman spectra alone; and 7Au + 11Bu, seen in infrared spectra alone.", "Only a few kinds of bond are examined in naming a mode's motion, so it may also stretch others.", "The lines are at their harmonic, transverse frequencies. Stability away from Γ wasn't calculated. Intensities are areas, averaged over directions and for a mole of the formula as it's written. A relative one has the largest as 100, and is null where symmetry forbids the line. Brackets give the direction of the field that is absorbed. Only the main shares of the kinetic energy are given.", "The remaining notes are on the crystal's structure and ground state.", "The gap in r²SCAN+rVV10 is typically 20 to 30% too narrow, by our tests."], "caution": "Some of these results are doubtful; see the notes after them.", "values": {"infrared_active_lines": 18, "strongest_line_cm-1": 362, "its_intensity_km_per_mol": 227, "total_intensity_km_per_mol": 1228, "highest_polar_longitudinal_frequency_cm-1": 383, "lines": [{"frequency_cm-1": 44, "symmetry": "Au (∥ b)", "relative_intensity": 27, "raman_active": false, "kinetic_energy": "Se 73%, Ba 26%"}, {"frequency_cm-1": 49, "symmetry": "Bg", "relative_intensity": null, "raman_active": true, "kinetic_energy": "Ba 50%, Se 50%"}, {"frequency_cm-1": 51, "symmetry": "Ag", "relative_intensity": null, "raman_active": true, "kinetic_energy": "Ba 57%, Se 40%"}, {"frequency_cm-1": 58, "symmetry": "Au (∥ b)", "relative_intensity": 0, "raman_active": false, "kinetic_energy": "Ba 87%"}, {"frequency_cm-1": 60, "symmetry": "Bg", "relative_intensity": null, "raman_active": true, "kinetic_energy": "Se 58%, Ba 29%", "motion": "shifts TiSe₄ groups"}, {"frequency_cm-1": 61, "symmetry": "Ag", "relative_intensity": null, "raman_active": true, "kinetic_energy": "Se 50%, Ba 40%"}, {"frequency_cm-1": 66, "symmetry": "Au (∥ b)", "relative_intensity": 0, "raman_active": false, "kinetic_energy": "Se 88%", "motion": "turns TiSe₄ groups"}, {"frequency_cm-1": 69, "symmetry": "Bu (⊥ b)", "relative_intensity": 11, "raman_active": false, "kinetic_energy": "Ba 87%"}, {"frequency_cm-1": 70, "symmetry": "Bg", "relative_intensity": null, "raman_active": true, "kinetic_energy": "Ba 51%, Se 48%"}, {"frequency_cm-1": 71, "symmetry": "Ag", "relative_intensity": null, "raman_active": true, "kinetic_energy": "Ba 66%, Se 31%"}, {"frequency_cm-1": 74, "symmetry": "Bg", "relative_intensity": null, "raman_active": true, "kinetic_energy": "Se 55%, Ba 42%"}, {"frequency_cm-1": 83, "symmetry": "Ag", "relative_intensity": null, "raman_active": true, "kinetic_energy": "Ba 80%, Se 19%"}, {"frequency_cm-1": 83, "symmetry": "Bu (⊥ b)", "relative_intensity": 2, "raman_active": false, "kinetic_energy": "Se 89%", "motion": "turns TiSe₄ groups"}, {"frequency_cm-1": 88, "symmetry": "Bg", "relative_intensity": null, "raman_active": true, "kinetic_energy": "Se 93%", "motion": "turns TiSe₄ groups"}, {"frequency_cm-1": 93, "symmetry": "Ag", "relative_intensity": null, "raman_active": true, "kinetic_energy": "Se 75%, Ba 25%"}, {"frequency_cm-1": 94, "symmetry": "Au (∥ b)", "relative_intensity": 30, "raman_active": false, "kinetic_energy": "Se 82%, Ba 18%"}, {"frequency_cm-1": 98, "symmetry": "Ag", "relative_intensity": null, "raman_active": true, "kinetic_energy": "Se 59%, Ba 30%", "motion": "shifts TiSe₄ groups"}, {"frequency_cm-1": 101, "symmetry": "Bu (⊥ b)", "relative_intensity": 55, "raman_active": false, "kinetic_energy": "Ba 79%, Se 20%"}, {"frequency_cm-1": 102, "symmetry": "Au (∥ b)", "relative_intensity": 8, "raman_active": false, "kinetic_energy": "Se 75%", "motion": "bends TiSe₄ groups"}, {"frequency_cm-1": 103, "symmetry": "Ag", "relative_intensity": null, "raman_active": true, "kinetic_energy": "Ba 56%, Se 38%"}, {"frequency_cm-1": 106, "symmetry": "Bu (⊥ b)", "relative_intensity": 66, "raman_active": false, "kinetic_energy": "Ba 52%, Se 47%"}, {"frequency_cm-1": 107, "symmetry": "Bg", "relative_intensity": null, "raman_active": true, "kinetic_energy": "Se 79%", "motion": "bends TiSe₄ groups"}, {"frequency_cm-1": 109, "symmetry": "Au (∥ b)", "relative_intensity": 9, "raman_active": false, "kinetic_energy": "Se 93%", "motion": "bends TiSe₄ groups"}, {"frequency_cm-1": 110, "symmetry": "Bu (⊥ b)", "relative_intensity": 18, "raman_active": false, "kinetic_energy": "Se 43%, Ba 43%"}, {"frequency_cm-1": 117, "symmetry": "Bg", "relative_intensity": null, "raman_active": true, "kinetic_energy": "Se 90%", "motion": "bends TiSe₄ groups"}, {"frequency_cm-1": 118, "symmetry": "Bu (⊥ b)", "relative_intensity": 16, "raman_active": false, "kinetic_energy": "Se 80%, Ba 15%", "motion": "bends TiSe₄ groups"}, {"frequency_cm-1": 119, "symmetry": "Ag", "relative_intensity": null, "raman_active": true, "kinetic_energy": "Se 64%, Ba 34%"}, {"frequency_cm-1": 130, "symmetry": "Bu (⊥ b)", "relative_intensity": 2, "raman_active": false, "kinetic_energy": "Se 71%, Ba 23%", "motion": "bends TiSe₄ groups"}, {"frequency_cm-1": 132, "symmetry": "Ag", "relative_intensity": null, "raman_active": true, "kinetic_energy": "Se 92%", "motion": "bends TiSe₄ groups"}, {"frequency_cm-1": 152, "symmetry": "Ag", "relative_intensity": null, "raman_active": true, "kinetic_energy": "Se 86%", "motion": "bends TiSe₄ groups"}, {"frequency_cm-1": 155, "symmetry": "Bu (⊥ b)", "relative_intensity": 6, "raman_active": false, "kinetic_energy": "Se 92%", "motion": "bends TiSe₄ groups"}, {"frequency_cm-1": 232, "symmetry": "Ag", "relative_intensity": null, "raman_active": true, "kinetic_energy": "Se 99%", "motion": "stretches Ti–Se symmetrically"}, {"frequency_cm-1": 233, "symmetry": "Bu (⊥ b)", "relative_intensity": 8, "raman_active": false, "kinetic_energy": "Se 99%", "motion": "stretches Ti–Se symmetrically"}, {"frequency_cm-1": 349, "symmetry": "Au (∥ b)", "relative_intensity": 90, "raman_active": false, "kinetic_energy": "Ti 73%, Se 27%", "motion": "stretches Ti–Se antisymmetrically"}, {"frequency_cm-1": 350, "symmetry": "Bg", "relative_intensity": null, "raman_active": true, "kinetic_energy": "Ti 73%, Se 27%", "motion": "stretches Ti–Se antisymmetrically"}, {"frequency_cm-1": 359, "symmetry": "Ag", "relative_intensity": null, "raman_active": true, "kinetic_energy": "Ti 77%, Se 23%", "motion": "stretches Ti–Se antisymmetrically"}, {"frequency_cm-1": 362, "symmetry": "Bu (⊥ b)", "relative_intensity": 100, "raman_active": false, "kinetic_energy": "Ti 76%, Se 23%", "motion": "stretches Ti–Se antisymmetrically"}, {"frequency_cm-1": 369, "symmetry": "Ag", "relative_intensity": null, "raman_active": true, "kinetic_energy": "Ti 76%, Se 23%", "motion": "stretches Ti–Se antisymmetrically"}, {"frequency_cm-1": 370, "symmetry": "Bu (⊥ b)", "relative_intensity": 92, "raman_active": false, "kinetic_energy": "Ti 75%, Se 24%", "motion": "stretches Ti–Se antisymmetrically"}]}, "structure": {"cell": {"a": 7.06, "b": 7.023, "c": 9.27, "beta": 109.28}, "sites": [["Ba", "2e", 0.2087, 0.25, 0.0408], ["Ba", "2e", 0.2935, 0.25, 0.5792], ["Ti", "2e", 0.791, 0.25, 0.2096], ["Se", "2e", 0.5793, 0.25, 0.3633], ["Se", "2e", 0.6269, 0.25, 0.9398], ["Se", "4f", 0.0157, 0.5088, 0.2754]], "relaxed_in": "r²SCAN+rVV10", "starting_structure": "a calculated one from the Alexandria database"}, "ground_state": {"method": "r²SCAN+rVV10", "program": "dft", "energy_above_hull_meV_per_atom": 0, "magnetic_order": "none"}, "notes_on_the_results": {"notes": ["The second strongest line, at 370 cm⁻¹, is 92% as strong as the strongest, so a small error could make them change places.", "The Born charges, as means over directions and each element's atoms, are 2.64 for Ba, 2.28 for Ti and −1.89 for Se. A line's dipole needn't follow from the mean Born charges, since their principal values run from 1.96 to 3.54 for Ba and from −3.41 to −1.32 for Se."]}, "run_times": {"this_property": ["r²SCAN+rVV10 finite-difference Γ-point phonons with their ground state (14 atoms, 36 k-points): 2.2 min on 16 vCPUs (AMD EPYC).", "r²SCAN DFPT permittivity and Born charges with their ground state (14 atoms, 36 k-points, further k-points of its own for the field's response): 55 s on 16 vCPUs (AMD EPYC).", "Together these used 50 vCPU-minutes."]}}